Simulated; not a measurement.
{"formula": "CrBO3", "space_group": "R-3c", "property": "dielectric response", "method": {"name": "r²SCAN+U (U = 1 eV on Cr) finite displacements for the vibrations and the Born charges, by forces and Berry phases, and HSE06 perturbation theory for the electronic permittivity, at 0 K, in its magnetic order", "program": "dft", "known_error": "In our tests of this method on magnetic insulators in which HSE06 gave a value, most of them with a U, the electronic permittivity was typically 5% from the measured one (12 crystals, whose mean errors reached 10%), and the static one typically 7% (15, many measured at room temperature, whose mean errors reached 21%)."}, "notes": ["Perturbation theory here doesn't take r²SCAN with spin, so the electronic permittivity is HSE06's, on the same structure.", "The indices and the reflectance, at normal incidence, hold well below the gap and above the vibrations, and the polarisability is by Clausius and Mossotti's relation. A single permittivity is a mean over directions, and the single index and the reflectance follow from the mean electronic permittivity. The principal indices are listed lowest first, and the birefringence is their spread.", "Tensors have x along a and y in the plane of a and b, and a Born tensor is that of the atom at its site's listed position, with a row for each direction of the field.", "The listed frequencies are harmonic, at Γ and transverse, with each degenerate set given once. Stability away from Γ wasn't calculated.", "The remaining notes are on the crystal's structure and ground state.", "In our tests on oxides, the gap in r²SCAN with a U missed measured ones by 0.5 eV on average, and was about as often too wide as too narrow.", "r²SCAN+U can choose the wrong magnetic order, or give one to a crystal that really has none."], "caution": "The crystal's structure or ground state is in some doubt; see the notes after the results.", "structure": {"cell": {"a": 4.585, "c": 14.305}, "sites": [["Cr", "6b", 0, 0, 0], ["B", "6a", 0, 0, 0.25], ["O", "18e", 0.3, 0, 0.25]], "relaxed_in": "r²SCAN+U (U = 1 eV on Cr)", "starting_structure": "a measured one from the Crystallography Open Database"}, "values": {"static_permittivity": 7.89, "electronic_permittivity": 4.06, "ionic_permittivity": 3.83, "refractive_index": 2.02, "principal_refractive_indices": [1.954, 2.045, 2.045], "birefringence": 0.091, "reflectance_below_the_gap": 0.113, "electronic_polarisability_Å3_per_formula_unit": 5.23, "static_permittivity_tensor": [[7.77, 0, 0], [0, 7.77, 0], [0, 0, 8.13]], "electronic_permittivity_tensor": [[4.18, 0, 0], [0, 4.18, 0], [0, 0, 3.82]], "born_charges_e": [{"site": "Cr", "mean": 3.35, "tensor": [[3.23, -0.09, 0], [0.09, 3.23, 0], [0, 0, 3.59]]}, {"site": "B", "mean": 2.37, "tensor": [[3.05, 0, 0], [0, 3.05, 0], [0, 0, 1.0]]}, {"site": "O", "mean": -1.91, "tensor": [[-2.46, 0, 0], [0, -1.72, -0.7], [0, -0.6, -1.53]]}], "infrared_active_frequencies_cm-1": [275, 313, 329, 449, 468, 676, 702, 1231], "permittivity_that_each_adds": [0.09, 0.71, 0.0, 0.37, 1.4, 0.19, 0.36, 0.71], "other_optical_frequencies_cm-1": [304, 381, 384, 454, 511, 673, 740, 935, 955, 1263], "highest_polar_longitudinal_frequency_cm-1": 1392}, "ground_state": {"method": "r²SCAN+U", "program": "dft", "energy_above_hull_meV_per_atom": 0, "magnetic_order": "ferromagnetic", "kind_of_order_is_decided_in_this_method": false}, "notes_on_the_results": {"notes": ["Of the 3.83 that the ions add to the mean permittivity, 1.40 comes from the vibration at 468 cm⁻¹ (kinetic energy 48% Cr and 44% O), 0.71 from that at 1231 cm⁻¹ (73% B and 27% O) and 0.71 from that at 313 cm⁻¹ (64% O and 34% Cr). The polar vibrations' mean frequency, weighted by what each adds and taken over inverse squares, is 468 cm⁻¹. That leaves out those under 313 cm⁻¹, which together add only 0.09.", "The lowest optical vibration's kinetic energy is 88% O and 12% Cr, and the highest one's 74% B and 26% O.", "The structure's symmetry forbids piezoelectricity.", "For comparison, the crystal was relaxed again and calculated wholly in PBEsol, with a U of 2.8 eV on Cr. Its volume there is 0.6% smaller. That gives a mean electronic permittivity of 4.92 and a static one of 8.56, with the lowest vibration at 263 cm⁻¹. That relaxation, and any run in PBEsol with phonons or Berry phases, count in this record's times, but not in its values.", "The remaining notes are on the crystal's structure and ground state.", "The magnetic order is undecided, since the lowest states are too close to rank with confidence.", "The gap depends on the order: in r²SCAN+U and on the same k-points, another state, with opposed spins and no net moment, has a gap that is 0.26 eV wider."]}, "run_times": {"this_property": ["r²SCAN+U finite-difference Γ-point phonons with their ground state (10 atoms, 196 k-points, spin-polarised): 1.7 min on 16 vCPUs (Intel Xeon).", "r²SCAN+U single point with Berry-phase polarisation (10 atoms, 7×7×7 k-mesh, spin-polarised): 25 s on 4 vCPUs (AMD EPYC).", "r²SCAN+U single point with Berry-phase polarisation, 5 runs (10 atoms, 7×7×7 k-mesh, spin-polarised): 34 to 39 s each on 16 vCPUs (AMD EPYC), summing to 3.0 min.", "HSE06 single point (10 atoms, 4×4×4 k-mesh, spin-polarised): 12 s on 16 vCPUs (AMD EPYC).", "HSE06 DFPT permittivity and Born charges with their ground state (10 atoms, 4×4×4 k-mesh, 4×4×4 k-mesh for the field's response in a reduced basis, 3×3×3 k-mesh for the exact exchange in that response, spin-polarised): 8.1 min on 16 vCPUs (AMD EPYC).", "PBEsol+U single point, 2 runs (10 atoms, spin-polarised): 5 s (100 k-points) and 7 s (448 k-points) on 4 vCPUs (AMD EPYC).", "PBEsol+U relaxation (10 atoms, 100 k-points, spin-polarised, 6 steps): 10 s on 4 vCPUs (AMD EPYC).", "PBEsol+U single point with band energies, 3 runs (10 atoms, 448 k-points, spin-polarised): from 10 s (bands at 19 k-points) to 12 s (bands at 91 k-points) on 4 vCPUs (AMD EPYC), summing to 33 s.", "PBEsol+U DFPT Γ-point phonons, permittivity and Born charges with their ground state (10 atoms, 196 k-points, 256-point k-mesh for the field's response in a reduced basis, spin-polarised): 2.4 min on 16 vCPUs (AMD EPYC).", "Together these used 4.2 vCPU-hours."]}}